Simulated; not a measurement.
{"formula": "Pt7SnSb2", "space_group": "I4/mmm", "property": "Mössbauer parameters", "of": {"nucleus": "119Sn"}, "method": {"name": "r²SCAN", "program": "dft", "known_error": "In our tests its isomer shifts missed 27 measured ones by 0.12 mm/s on average, and its splittings were typically a quarter off, and too large for tin(II)."}, "notes": ["The parameters are for atoms at rest. Velocities are for the γ ray of 23.87 keV. The splitting has the sign of eQVzz, for the excited level's tabulated quadrupole moment Q of −132 mb (Stone, IAEA, INDC(NDS)-0833, 2021).", "The isomer shift is against CaSnO₃ or SnO₂, from the density at the nucleus by a straight line that is fitted to the measured shifts of 27 sites. How well it ranks similar crystals hasn't been tested.", "Spin–orbit coupling is left out, which can move the gradients at and beside Pt, Sn and Sb. In our tests it moved some heavy elements' by next to nothing, and Bi's in Bi₂Se₃ by over half."], "structure": {"cell": {"a": 3.979, "c": 22.882}, "sites": [["Pt", "2a", 0, 0, 0], ["Pt", "4d", 0, 0.5, 0.25], ["Pt", "8g", 0, 0.5, 0.09], ["Sn", "2b", 0, 0, 0.5], ["Sb", "4e", 0, 0, 0.1687]], "relaxed_in": "r²SCAN", "starting_structure": "a calculated one from the Alexandria database"}, "values": {"sites": {"Sn": {"isomer_shift_mm_per_s": 1.32, "quadrupole_splitting_mm_per_s": -0.13, "Vzz_1e21_V_per_m2": 1.61, "asymmetry": 0, "Vzz_axis": "along c"}}}, "ground_state": {"method": "r²SCAN", "program": "dft", "energy_above_hull_meV_per_atom": 15, "magnetic_order": "none"}, "notes_on_the_results": {"notes": ["By Löwdin's projections, Sn's valence shell holds 1.42 s and 2.68 p electrons, of which the p orbital along the axis of Vzz holds 0.92 electrons, and the two across it 0.88 each on average. These counts move charge from anions to cations, so they compare only between sites with like neighbours, and to about 0.03 electron. In our tests an imbalance of under 0.2 electron followed the gradient poorly. In a few test crystals an s electron was worth about +3.6 mm/s of shift, and a p electron −0.4."]}, "run_times": {"this_property": ["r²SCAN single point with electric field gradients (10 atoms, 2,304 k-points): 15 s on 16 vCPUs (AMD EPYC).", "r²SCAN single point with electric field gradients (10 atoms, 1,024 k-points): 31 s on 4 vCPUs (AMD EPYC).", "r²SCAN single point (10 atoms, 675 k-points): 35 s on 4 vCPUs (AMD EPYC).", "Together these used 8.4 vCPU-minutes."]}}